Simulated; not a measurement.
{"formula": "C5H15NO6P2", "space_group": "P-1", "property": "electric field gradients and quadrupole couplings", "method": {"name": "r²SCAN+rVV10", "program": "dft", "known_error": "In our tests on 74 crystals, 83 quadrupole couplings of various elements lay typically 10% from the measured ones, and within 25% four times in five, though small ones can be far off."}, "notes": ["The gradients are for atoms at rest. Vzz is the tensor's principal value of largest size. A coupling is the size of eQVzz/h, for the isotope's tabulated quadrupole moment Q (Stone, IAEA, INDC(NDS)-0833, 2021). A site's number counts its element's sites in the structure's order.", "Our tests had no ²H, and no ¹⁴N in a molecule. Where water or a CH₃, NH₃ or NH₄ group turns, a measured coupling is an average, and can be far smaller.", "The remaining notes are on the crystal's structure and ground state.", "In a crystal of molecules, the gap in r²SCAN+rVV10 was typically 35 to 45% narrower than by G₀W₀ in our tests."], "caution": "Some of these results are doubtful; see the notes after them.", "values": {"sites": {"C1": {"Vzz_1e21_V_per_m2": 1.04, "asymmetry": 0.11}, "C2": {"Vzz_1e21_V_per_m2": 0.9, "asymmetry": 0.28}, "C3": {"Vzz_1e21_V_per_m2": 3.79, "asymmetry": 0.18}, "C4": {"Vzz_1e21_V_per_m2": 4.21, "asymmetry": 0.19}, "C5": {"Vzz_1e21_V_per_m2": 3.73, "asymmetry": 0.11}, "H1": {"Vzz_1e21_V_per_m2": 2.77, "asymmetry": 0.03, "isotope": "2H", "quadrupole_coupling_size_MHz": 0.191, "highest_NQR_line_MHz": 0.145}, "H2": {"Vzz_1e21_V_per_m2": 2.79, "asymmetry": 0.05, "isotope": "2H", "quadrupole_coupling_size_MHz": 0.193, "highest_NQR_line_MHz": 0.147}, "H3": {"Vzz_1e21_V_per_m2": 2.74, "asymmetry": 0.04, "isotope": "2H", "quadrupole_coupling_size_MHz": 0.189, "highest_NQR_line_MHz": 0.144}, "H4": {"Vzz_1e21_V_per_m2": 2.1, "asymmetry": 0.13, "isotope": "2H", "quadrupole_coupling_size_MHz": 0.145, "highest_NQR_line_MHz": 0.114}, "H5": {"Vzz_1e21_V_per_m2": 2.67, "asymmetry": 0.09, "isotope": "2H", "quadrupole_coupling_size_MHz": 0.185, "highest_NQR_line_MHz": 0.142}, "H6": {"Vzz_1e21_V_per_m2": 2.74, "asymmetry": 0.04, "isotope": "2H", "quadrupole_coupling_size_MHz": 0.189, "highest_NQR_line_MHz": 0.144}, "H7": {"Vzz_1e21_V_per_m2": 2.78, "asymmetry": 0.04, "isotope": "2H", "quadrupole_coupling_size_MHz": 0.192, "highest_NQR_line_MHz": 0.146}, "H8": {"Vzz_1e21_V_per_m2": 2.33, "asymmetry": 0.11, "isotope": "2H", "quadrupole_coupling_size_MHz": 0.161, "highest_NQR_line_MHz": 0.126}, "H9": {"Vzz_1e21_V_per_m2": 2.54, "asymmetry": 0.09, "isotope": "2H", "quadrupole_coupling_size_MHz": 0.175, "highest_NQR_line_MHz": 0.135}, "H10": {"Vzz_1e21_V_per_m2": 2.58, "asymmetry": 0.08, "isotope": "2H", "quadrupole_coupling_size_MHz": 0.178, "highest_NQR_line_MHz": 0.137}, "H11": {"Vzz_1e21_V_per_m2": 2.74, "asymmetry": 0.09, "isotope": "2H", "quadrupole_coupling_size_MHz": 0.189, "highest_NQR_line_MHz": 0.146}, "H12": {"Vzz_1e21_V_per_m2": 2.65, "asymmetry": 0.08, "isotope": "2H", "quadrupole_coupling_size_MHz": 0.183, "highest_NQR_line_MHz": 0.141}, "H13": {"Vzz_1e21_V_per_m2": 2.28, "asymmetry": 0.13, "isotope": "2H", "quadrupole_coupling_size_MHz": 0.158, "highest_NQR_line_MHz": 0.123}, "H14": {"Vzz_1e21_V_per_m2": 2.8, "asymmetry": 0.04, "isotope": "2H", "quadrupole_coupling_size_MHz": 0.193, "highest_NQR_line_MHz": 0.147}, "H15": {"Vzz_1e21_V_per_m2": 1.96, "asymmetry": 0.05, "isotope": "2H", "quadrupole_coupling_size_MHz": 0.136, "highest_NQR_line_MHz": 0.103}, "P1": {"Vzz_1e21_V_per_m2": -2.62, "asymmetry": 0.89}, "P2": {"Vzz_1e21_V_per_m2": -2.83, "asymmetry": 0.79}, "O1": {"Vzz_1e21_V_per_m2": 7.6, "asymmetry": 0.26, "isotope": "17O", "quadrupole_coupling_size_MHz": 4.7, "highest_NQR_line_MHz": 1.39}, "O2": {"Vzz_1e21_V_per_m2": 10.6, "asymmetry": 0.72, "isotope": "17O", "quadrupole_coupling_size_MHz": 6.54, "highest_NQR_line_MHz": 1.81}, "O3": {"Vzz_1e21_V_per_m2": 8.03, "asymmetry": 0.37, "isotope": "17O", "quadrupole_coupling_size_MHz": 4.97, "highest_NQR_line_MHz": 1.45}, "O4": {"Vzz_1e21_V_per_m2": 10.9, "asymmetry": 0.69, "isotope": "17O", "quadrupole_coupling_size_MHz": 6.77, "highest_NQR_line_MHz": 1.89}, "O5": {"Vzz_1e21_V_per_m2": 7.62, "asymmetry": 0.07, "isotope": "17O", "quadrupole_coupling_size_MHz": 4.72, "highest_NQR_line_MHz": 1.41}, "O6": {"Vzz_1e21_V_per_m2": 11.2, "asymmetry": 0.73, "isotope": "17O", "quadrupole_coupling_size_MHz": 6.91, "highest_NQR_line_MHz": 1.91}, "N": {"Vzz_1e21_V_per_m2": -4.06, "asymmetry": 0.41, "Vzz_axis": "towards a neighbouring H", "isotope": "14N", "quadrupole_coupling_size_MHz": 2.01, "highest_NQR_line_MHz": 1.71}}}, "structure": {"cell": {"a": 7.379, "b": 7.557, "c": 10.25, "alpha": 83.06, "beta": 76.82, "gamma": 61}, "sites": [["C", "2i", 0.0869, 0.4959, 0.2866], ["C", "2i", 0.277, 0.2956, 0.0717], ["C", "2i", 0.2794, 0.0592, 0.3393], ["C", "2i", 0.2963, 0.3517, 0.203], ["C", "2i", 0.368, 0.9728, 0.7797], ["H", "2i", -0.0311, 0.4444, 0.3001], ["H", "2i", 0.029, 0.6414, 0.234], ["H", "2i", 0.1062, 0.5206, 0.3842], ["H", "2i", 0.1578, 0.8301, 0.0456], ["H", "2i", 0.1626, 0.1447, 0.4253], ["H", "2i", 0.1853, 0.2142, 0.0866], ["H", "2i", 0.1965, 0.4354, 0.0167], ["H", "2i", 0.2355, 0.741, 0.5759], ["H", "2i", 0.1961, 0.0608, 0.2634], ["H", "2i", 0.2983, 0.0904, 0.7063], ["H", "2i", 0.3686, 0.0455, 0.865], ["H", "2i", 0.399, 0.4219, 0.1818], ["H", "2i", 0.4033, 0.4697, 0.7356], ["H", "2i", 0.4314, 0.208, 0.0086], ["H", "2i", 0.4232, 0.2148, 0.3742], ["P", "2i", 0.1965, 0.855, 0.8285], ["P", "2i", 0.4159, 0.7975, 0.3938], ["O", "2i", 0.0247, 0.9739, 0.1592], ["O", "2i", 0.2427, 0.7385, 0.9642], ["O", "2i", 0.2623, 0.6984, 0.7235], ["O", "2i", 0.2318, 0.7592, 0.4766], ["O", "2i", 0.418, 0.2448, 0.5296], ["O", "2i", 0.5017, 0.3185, 0.7404], ["N", "2i", 0.4105, 0.1641, 0.2869]], "relaxed_in": "r²SCAN+rVV10", "starting_structure": "a measured one from the Crystallography Open Database"}, "ground_state": {"method": "r²SCAN+rVV10", "program": "dft", "energy_above_hull_meV_per_atom": 87, "magnetic_order": "none"}, "notes_on_the_results": {"notes": ["By Löwdin's projections, N's p orbital along the axis of Vzz holds 1.40 electrons, and the two across it 1.21 each on average. These counts move charge from anions to cations, so they compare only between sites with like neighbours, and to about 0.03 electron. In our tests an imbalance of under 0.2 electron followed the gradient poorly.", "Where the asymmetry is near 1, Vzz's sign and axis say little.", "The remaining notes are on the crystal's structure and ground state.", "Its volume ends 6% smaller than in the measured structure from which it began. The calculation leaves out thermal and zero-point expansion."]}, "run_times": {"this_property": ["r²SCAN+rVV10 single point with electric field gradients (58 atoms, 90 k-points): 16 s on 16 vCPUs (AMD EPYC).", "r²SCAN+rVV10 single point (58 atoms, 90 k-points): 33 s on 16 vCPUs (AMD EPYC).", "Together these used 13 vCPU-minutes."]}}